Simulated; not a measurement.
{"formula": "CoPt3O6", "space_group": "Cmmm", "property": "effective masses", "method": {"name": "r²SCAN+U without spin–orbit coupling or phonons, as the bare bands' conductivity masses, averaged over each edge's carriers at 300 K", "program": "The DFT code and BoltzTraP2 26.3.1", "known_error": "We have no test on magnets, whose masses depend strongly on the functional and the U."}, "notes": ["A carrier's mass is the harmonic mean over directions.", "The distance to the next band is the least at one k-point, among the states within 0.1 eV of the edge.", "Spin–orbit coupling on its heavy atoms can change the masses markedly.", "The moments are held in their order, which a real crystal may have lost at 300 K. Another order, even of nearly the same energy, can halve or double a heavy mass.", "Values are capped at 50 mₑ. A heavier mass is only rough, and the interpolation's noise can make it far too light.", "These masses can depend strongly on the U, and with the same U two codes differed by a quarter in one of our tests. Real carriers in such a crystal may hop as small polarons, which are left out.", "The remaining notes are on the crystal's structure and ground state.", "In our tests on oxides, the gap in r²SCAN with a U missed measured ones by 0.5 eV on average, and was about as often too wide as too narrow.", "r²SCAN+U can choose the wrong magnetic order, or give one to a crystal that really has none."], "caution": "Some of these results are doubtful; see the notes after them.", "values": {"electron_mass_mₑ": 2.2, "electron_masses_by_direction_mₑ": {"along c": 1.3, "along a": 2.7, "along b": 4.7}, "electron_density_of_states_mass_mₑ": 3.8, "effective_density_of_conduction_states_at_300_K_per_cm3": 1.9e+20, "distance_to_the_next_conduction_band_of_its_spin_eV": 0.05, "hole_mass_mₑ": 0.82, "hole_masses_by_direction_mₑ": {"along c": 0.28, "along b": 34, "along a": "over 50"}, "hole_density_of_states_mass_mₑ": 5.5, "effective_density_of_valence_states_at_300_K_per_cm3": 3.2e+20, "distance_to_the_next_valence_band_of_its_spin_eV": 0.99}, "structure": {"cell": {"a": 7.067, "b": 9.928, "c": 3.187}, "sites": [["Co", "2a", 0, 0, 0], ["Pt", "2b", 0.5, 0, 0], ["Pt", "4f", 0.25, 0.25, 0.5], ["O", "4j", 0, 0.1482, 0.5], ["O", "8p", 0.2133, 0.3725, 0]], "relaxed_in": "r²SCAN+U (U = 2.3 eV on Co)", "starting_structure": "a calculated one from the Materials Project"}, "ground_state": {"method": "r²SCAN+U", "program": "dft", "energy_above_hull_meV_per_atom": 0, "magnetic_order": "antiferromagnetic"}, "notes_on_the_results": {"notes": ["Holes: 0.28 mₑ along c, 33.5 along b and 73 along a, with a harmonic mean of 0.82. Their density-of-states mass, with all bands and valleys, is 5.47 mₑ. At the edge's own wavevector, the next band of its spin lies 1.08 eV lower. Among the states within 0.1 eV of the edge, that vertical distance falls to about 0.99 eV.", "HSE06 puts a band edge in another valley, so the masses may differ from these.", "The gap of these bands, 0.52 eV, is well under HSE06's, 1.28, but HSE06 can overstate the gaps of such compounds, so either may be the nearer.", "The real crystal may be a metal, without these band edges.", "The magnetic cell is twice as large as the crystal's primitive cell. That folds the bands, so the next band can be the same one, brought from another wavevector."]}, "run_times": {"this_property": ["r²SCAN+U single point with band energies, 7 runs (20 atoms, 180 k-points, spin-polarised): from 16 s (bands at 1 k-point) to 1.9 min (bands at 320 k-points) on 16 vCPUs, summing to 8.1 min.", "BoltzTraP2, band interpolation and Boltzmann transport (20 atoms, 6 bands, 816 irreducible k-points): 30 s on 4 vCPUs (Intel Xeon).", "Together these used 2.2 vCPU-hours."]}}